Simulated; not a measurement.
{"formula": "Eu(OH)3", "space_group": "P6_3/m", "property": "orbital make-up of the electronic states", "method": {"name": "r²SCAN, with Löwdin's projections of the states", "program": "our DFT code", "known_error": "In our tests on 61 crystals, our DFT code and VASP agreed within 0.05 eV on a centre and 1 point on a share nine times in ten, but another choice of orbitals often changes a share by 10 to 60% of itself, and typically moves a centre by 0.1 eV, or by 0.3 for an early metal's d and 0.7 for a metal's p."}, "notes": ["Our DFT code projects the states on free atoms' orbitals, made orthogonal by Löwdin's method, and our own script averages over energy, so counts and shares are approximate.", "A shell's centre is the mean energy of the middle 80% of its filled states, over all its element's atoms, and its marks are the means around their 10% and 90% points. Its count includes its share of the bonds, so a formally empty shell has one too.", "What a shell has below the lowest energy that is counted, as in the 2s bands of N, O and F, is left out, so its count can be short.", "Energies are from the valence-band top, and states are counted down to −12 eV. A shell may have gaps between its marks, so its centre is a mean and needn't be a level. Weight in a distant band can pull a mark far out, and the centre too.", "The shares of the highest filled and the lowest empty state are means over any states that are degenerate with them. Those within 0.3 eV can differ, since a flatter band nearby can outweigh that state.", "The rest of the states lies in shells that aren't named, such as most elements' outer s, or in no orbital, as between the atoms. Most metals' empty p shells aren't projected on, so their neighbours' counts and shares take in part of that weight.", "The d shell of Eu is wide enough to take in part of the neighbours' states, so its weight in the filled states can be too high.", "These states are calculated without spin–orbit coupling, which would split Eu 4f.", "The remaining notes are on the crystal's structure and ground state.", "r²SCAN puts Eu's filled 4f levels too high, which narrows the gap of a compound of divalent Eu or closes it, and its volume can be 5% too small. It also binds trivalent Eu too weakly, by about 0.6 eV for each Eu atom beyond its usual error, in our test against measurement.", "Beside the open 4f shell of trivalent Ce, Eu or Yb, the gap in r²SCAN usually opens at the 4f levels, and was 4 to 8 times too narrow in our tests on five oxides.", "r²SCAN can choose the wrong magnetic order, or give one to a crystal that really has none."], "caution": "The crystal's structure or ground state is in some doubt; see the notes after the results.", "structure": {"cell": {"a": 6.36, "c": 3.643}, "sites": [["Eu", "2c", "1/3", "2/3", 0.25], ["O", "6h", 0.3935, 0.0833, 0.25], ["H", "6h", 0.2762, 0.137, 0.25]], "relaxed_in": "r²SCAN", "starting_structure": "a calculated one from the Alexandria database"}, "values": {"filled_shells": {"Eu 5d": {"electrons_per_atom": 1.1, "centre_eV": -3.1, "lower_mark_eV": -5.9, "upper_mark_eV": -1.3}, "Eu 4f": {"electrons_per_atom": 6.1, "centre_eV": -0.98, "lower_mark_eV": -1.8, "upper_mark_eV": -0.3}, "O 2p": {"electrons_per_atom": 4.9, "centre_eV": -2.66, "lower_mark_eV": -5.8, "upper_mark_eV": -0.9}, "H 1s": {"electrons_per_atom": 0.3, "centre_eV": -5.45, "lower_mark_eV": -6.0, "upper_mark_eV": -4.1}}, "shares_within_0.3_eV_of_the_valence_band_top_percent": {"Eu 4f": 63, "O 2p": 34, "Eu 5d": 1, "the rest": 2}, "shares_within_0.3_eV_of_the_conduction_band_bottom_percent": {"Eu 4f": 89, "O 2p": 9, "Eu 5d": 1, "the rest": 1}, "shares_of_the_highest_filled_state_percent": {"O 2p": 52, "Eu 4f": 45, "Eu 5d": 1, "the rest": 1}, "shares_of_the_lowest_empty_state_percent": {"Eu 4f": 93, "O 2p": 5, "the rest": 2}, "other_spins_edge_below_the_valence_band_top_eV": 0.21, "other_spins_edge_above_the_conduction_band_bottom_eV": 3.73, "top_and_bottom_have_opposite_spins": false}, "ground_state": {"method": "r²SCAN", "program": "our DFT code", "energy_above_hull_meV_per_atom": 0, "magnetic_order": "ferromagnetic", "kind_of_order_is_decided_in_this_method": false}, "notes_on_the_results": {"notes": ["The remaining notes are on the crystal's structure and ground state.", "Learned potentials relaxed some other structures of this formula and put them higher, and DFT didn't calculate them, so one may still be lower.", "Its Eu has a moment of about 6 μB, which marks it as trivalent, or nearly so. The real trivalent ion has no moment in its ground state, since its orbital moment, which is left out here, cancels its spin. r²SCAN also puts its one empty majority-spin 4f level at or just above the Fermi level, which closes any real gap or makes it far too narrow.", "The magnetic order is undecided, since the lowest states are too close to rank with confidence.", "A distortion to a lower symmetry strains the crystal by up to 0.5% and shifts atoms by up to 0.04 Å, which is averaged out in the structure that is given."]}, "run_times": {"this_property": ["Our DFT code, r²SCAN single point with density of states (14 atoms, 288 k-points, 1,500-point k-mesh for the density of states, spin-polarised): 62 s on 16 vCPUs (AMD EPYC)."]}}